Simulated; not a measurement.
{"formula": "CdO", "space_group": "P6_3mc", "property": "orbital make-up of the electronic states", "method": {"name": "r²SCAN, with Löwdin's projections of the states", "program": "our DFT code", "known_error": "In our tests on 61 crystals, our DFT code and VASP agreed within 0.05 eV on a centre and 1 point on a share nine times in ten, but another choice of orbitals often changes a share by 10 to 60% of itself, and typically moves a centre by 0.1 eV, or by 0.3 for an early metal's d and 0.7 for a metal's p."}, "notes": ["Our DFT code projects the states on free atoms' orbitals, made orthogonal by Löwdin's method, and our own script averages over energy, so counts and shares are approximate.", "A shell's centre is the mean energy of the middle 80% of its filled states, over all its element's atoms, and its marks are the means around their 10% and 90% points. Its count includes its share of the bonds, so a formally empty shell has one too.", "What a shell has below the lowest energy that is counted, as in the 2s bands of N, O and F, is left out, so its count can be short.", "In our tests against measurement (in arXiv:1505.05245 and arXiv:2007.11150), r²SCAN put the d states of Zn and Cd 1.6 to 3.2 eV too high.", "Energies are from the valence-band top, and states are counted down to −12 eV, or −17 for Cd 4d. A shell may have gaps between its marks, so its centre is a mean and needn't be a level. Weight in a distant band can pull a mark far out, and the centre too.", "The shares of the highest filled and the lowest empty state are means over any states that are degenerate with them. Those within 0.3 eV can differ, since a flatter band nearby can outweigh that state.", "The remaining notes are on the crystal's structure and ground state.", "The gap of an oxide of Zn, Cd, In or tetravalent Sn in r²SCAN is often half the real one."], "caution": "Some of these results are doubtful; see the notes after them.", "values": {"filled_shells": {"Cd 4d": {"electrons_per_atom": 9.9, "centre_eV": -6.5, "lower_mark_eV": -7.1, "upper_mark_eV": -4.9}, "O 2p": {"electrons_per_atom": 5.3, "centre_eV": -1.97, "lower_mark_eV": -5.5, "upper_mark_eV": -0.6}}, "shares_within_0.3_eV_of_the_valence_band_top_percent": {"O 2p": 85, "Cd 4d": 13, "the rest": 2}, "shares_within_0.3_eV_of_the_conduction_band_bottom_percent": {"O 2p": 18, "Cd 4d": 2, "the rest": 80}, "shares_of_the_highest_filled_state_percent": {"O 2p": 84, "Cd 4d": 15, "the rest": 1}, "shares_of_the_lowest_empty_state_percent": {"O 2p": 3, "Cd 4d": 1, "the rest": 97}}, "structure": {"cell": {"a": 3.651, "c": 5.63}, "sites": [["Cd", "2b", "1/3", "2/3", 0], ["O", "2b", "1/3", "2/3", 0.3943]], "relaxed_in": "r²SCAN", "starting_structure": "a calculated one from the Alexandria database"}, "ground_state": {"method": "r²SCAN", "program": "our DFT code", "energy_above_hull_meV_per_atom": 78, "magnetic_order": "none"}, "notes_on_the_results": {"notes": ["At the conduction-band bottom the band is so light that few k-points lie near it, so the shares within 0.3 eV of it may be off by 10 points.", "The rest of the states lies in shells that aren't named, such as most elements' outer s, or in no orbital, as between the atoms. At the conduction-band bottom it is so large that the named shells are a poor description. Most metals' empty p shells aren't projected on, so their neighbours' counts and shares take in part of that weight.", "The remaining notes are on the crystal's structure and ground state.", "Started from a learned potential's guess instead, DFT relaxes the crystal into another form, with space group P6_3/mmc and 15.32 Å³ per atom, which is 30 meV per atom lower.", "The crystal lies 78 meV per atom above another structure of this formula, a measured one (COD 9006671) in space group Fm-3m."]}, "run_times": {"this_property": ["Our DFT code, r²SCAN single point with density of states (4 atoms, 405 k-points, 3,240-point k-mesh for the density of states): 21 s on 4 vCPUs (Intel Xeon)."]}}